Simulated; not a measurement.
{"formula": "LiSi2N3", "space_group": "Cmc2_1", "property": "Bader charges", "method": {"name": "r²SCAN, with Bader's analysis of the density", "program": "our DFT code", "known_error": "In our tests on over 100 crystals, our DFT code's and VASP's mean charges of an element differed by 0.01 e in the median, and by about 0.3 e at most, in perchlorates, where our DFT code's match a calculation with all the electrons."}, "notes": ["A Bader charge is not an oxidation state: in a salt it's usually smaller, and in an alloy it also counts how the atoms share the space.", "Our own script averages the atoms' charges, and gives any maximum of the density on a bond between two like atoms of a non-metal or metalloid to those atoms.", "The remaining notes are on the crystal's structure and ground state.", "The gap in r²SCAN is typically 20 to 30% too narrow, by our tests."], "structure": {"cell": {"a": 9.206, "b": 5.286, "c": 4.778}, "sites": [["Li", "4a", 0, 0.159, 0], ["Si", "8b", 0.1658, 0.3366, 0.4875], ["N", "4a", 0, 0.2255, 0.5666], ["N", "8b", 0.1981, 0.3606, 0.126]], "relaxed_in": "r²SCAN", "starting_structure": "a calculated one from the Materials Project"}, "values": {"mean_charges_e": {"Li": 0.89, "Si": 3.19, "N": -2.42}, "mean_basin_volumes_Å3": {"Li": 3.1, "Si": 3.1, "N": 16.2}}, "ground_state": {"method": "r²SCAN", "program": "our DFT code", "energy_above_hull_meV_per_atom": 0, "magnetic_order": "none"}, "run_times": {"this_property": ["Our DFT code, r²SCAN single point with Bader charges (12 atoms, 336 k-points): 15 s on 4 vCPUs (AMD EPYC)."]}}